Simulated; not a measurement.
{"formula": "K3Ni2AsO6", "space_group": "C2/m", "property": "band gap", "method": {"name": "HSE06, without phonons or spin–orbit coupling", "program": "dft", "known_error": "In our tests on 44 magnetic insulators of 3d metals, HSE06 missed the measured gap, mostly an edge of absorption, by 0.7 eV on average, and was usually too wide."}, "notes": ["Whether the gap is direct is judged in the zone of the magnetic cell, which is twice as large as the crystal's primitive cell and folds its bands.", "Excitations within a partly filled d shell can absorb light far below this gap.", "The remaining notes are on the crystal's structure and ground state.", "r²SCAN+U can choose the wrong magnetic order, or give one to a crystal that really has none."], "structure": {"cell": {"a": 5.297, "b": 9.174, "c": 6.186, "beta": 106.44}, "sites": [["K", "2a", 0, 0, 0], ["K", "4g", 0, 0.324, 0], ["As", "2d", 0, 0.5, 0.5], ["Ni", "4h", 0, 0.1663, 0.5], ["O", "4i", 0.2593, 0, 0.6743], ["O", "8j", 0.2071, 0.3503, 0.6701]], "relaxed_in": "r²SCAN+U (U = 2.4 eV on Ni)", "starting_structure": "a guess, made by putting other elements into a known structure and scaling its cell"}, "values": {"band_gap_eV": 4.29, "gap_type": "direct", "least_direct_gap_eV": 4.29, "sizes_of_the_largest_moments_within_atomic_spheres_μB": {"Ni": 1.71}}, "ground_state": {"method": "r²SCAN+U", "program": "dft", "energy_above_hull_meV_per_atom": 194, "band_gap_eV": 3.27, "magnetic_order": "antiferromagnetic"}, "run_times": {"this_property": ["HSE06 single point with band energies (24 atoms, 24 k-points, bands at 3 k-points, spin-polarised): 70 s on 16 vCPUs (Intel Xeon)."]}}